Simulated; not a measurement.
{"formula": "BaSr3Cu", "space_group": "Pm-3m", "property": "relaxed structure and formation energy", "method": {"name": "r²SCAN", "program": "dft", "known_error": "On alloys and other crystals with few anions or none in our tests, it missed measured formation enthalpies by 0.05 eV per atom and volumes by 1.5% on average. Its competing phases and elements may have used any of our builds. Put on one zero, their energies agreed within 0.13 meV per atom in nine of ten, but about one magnetic run in fifty ended in another state."}, "notes": ["A learned potential took the relaxation's first steps, and DFT finished it. No distortion of lower symmetry was looked for, except any that an order of spins or orbitals brings, so the crystal may be unstable against one.", "The hull is built from a list of measured and predicted phases of these elements, in the same method. Most of those were relaxed by a learned potential and then loosely by DFT, which in a few left the potential's cell as it was.", "In our tests the cohesive energies of 22 transition metals missed by 0.4 eV per atom on average, and a compound carries its elements' errors in proportion.", "The states at the Fermi level are averaged over about 0.1 eV.", "The formation energy is relative to bcc Ba, fcc Sr (ferromagnetic in r²SCAN, unlike the real metal; the moments lower that metal by about 8 meV per Sr atom) and fcc Cu.", "Our list of phases has no other structure of this formula, so none was compared."], "structure": {"cell": {"a": 6.213}, "sites": [["Ba", "1a", 0, 0, 0], ["Sr", "3c", 0, 0.5, 0.5], ["Cu", "1b", 0.5, 0.5, 0.5]], "relaxed_in": "r²SCAN", "before_relaxation": {"source": "a calculated one from the Alexandria database", "space_group": "Pm-3m", "cell": {"a": 6.201}, "sites": [["Ba", "1a", 0, 0, 0], ["Sr", "3c", 0, 0.5, 0.5], ["Cu", "1b", 0.5, 0.5, 0.5]]}}, "values": {"formation_energy_eV_per_atom": 0.018, "energy_above_hull_meV_per_atom": 56, "cohesive_energy_eV_per_atom": 2.24, "band_gap_eV": 0.0, "states_at_fermi_level_per_eV_per_atom": 0.81, "unenhanced_sommerfeld_coefficient_mJ_per_K2_per_mol_of_atoms": 1.91, "density_g_per_cm3": 3.21, "volume_Å3_per_atom": 47.97, "magnetic_order": "none", "dimensions_of_bonding": 3, "is_polar": false, "nearest_neighbours_Å": {"Sr–Cu": 3.11, "Ba–Sr": 4.39}, "neighbours": {"Ba": "12 Sr at 4.39 Å [cuboctahedron]", "Sr": "2 Cu at 3.11 Å (180° apart), 4 Ba at 4.39 Å and 8 Sr at 4.39 Å", "Cu": "6 Sr at 3.11 Å [octahedron]"}, "lowest_mixture_of_other_formulas": [{"formula": "SrCu", "space_group": "P6_3/mmc", "share_of_atoms": 0.4, "formation_energy_eV_per_atom": -0.076, "structure_is_from": "the Materials Project"}, {"formula": "BaSr17", "space_group": "C2/m", "share_of_atoms": 0.395, "formation_energy_eV_per_atom": -0.006, "structure_is_by_analogy": true}, {"formula": "Ba13Sr2", "space_group": "P-1", "share_of_atoms": 0.205, "formation_energy_eV_per_atom": -0.022, "structure_is_from": "Alexandria"}], "energy_above_that_mixture_meV_per_atom": 56}, "notes_on_the_results": {"notes": ["The relaxed crystal is itself among the listed phases, one from Alexandria.", "No lower state came from starting with parallel or opposed spins. The first, coarse run had moments, which died in the relaxation."]}, "run_times": {"relaxation_and_ground_state": ["The learned potential PET-MAD, first guess at the structure, which DFT may not use (5 atoms): 12 s on 4 vCPUs (Intel Xeon).", "r²SCAN single point, 6 runs: from 6 s (5 atoms, 128 k-points, light settings) to 28 s (10 atoms, 64 k-points, spin-polarised, light settings) on 4 vCPUs, summing to 88 s.", "r²SCAN relaxation, 3 runs (5 atoms): from 12 s (500 k-points, 3 steps) to 25 s (256 k-points, spin-polarised, 4 steps) on 4 vCPUs, summing to 61 s.", "r²SCAN single point with band energies (5 atoms, 256 k-points, bands at 44 k-points): 13 s on 4 vCPUs (AMD EPYC).", "Together these used 12 vCPU-minutes."]}}